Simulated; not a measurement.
{"formula": "LaCuO2", "space_group": "R-3m", "property": "vacancy", "of": {"defect": "Cu vacancy", "charge": 0}, "method": {"name": "r²SCAN supercell, relaxed in a fixed cell", "program": "dft", "known_error": "In 25 pure metals the vacancy's energy was 0.3 eV from the measured one on average and up to 1.1 eV off, and five vacancies other than O's in compounds with a gap were 0.2 to 1.1 eV too low; no alloy or metallic compound was checked, and of magnetic compounds only two oxides, whose O vacancies were 0.3 and 0.9 eV too high."}, "notes": ["It is in a supercell of 64 atoms that repeats every 10.5 Å.", "This functional tends to spread holes that may really be localised, with a distortion and a deep level, and no starting structure was made to localise one.", "Only the neutral defect was calculated, though in a crystal with a gap a charged one may cost less.", "The remaining notes are on the crystal's structure and ground state.", "r²SCAN binds monovalent Cu in oxides too weakly against divalent Cu and the metal, by about 0.1 eV for each Cu atom in our test against measurement. So it makes Cu₂O unstable against CuO and Cu, though the real one is stable.", "r²SCAN puts Cu's and Ag's filled d levels too high, so such a compound's gap is typically 0.8 to 1.5 eV too narrow, and can close."], "caution": "Some of these results are doubtful; see the notes after them.", "values": {"formation_energy_with_its_atom_put_in_its_element_eV": 1.76, "the_same_with_no_atom_moved_eV": 2.46, "element_as": "fcc Cu (space group Fm-3m)", "change_of_net_moment_muB": 1.0}, "structure": {"cell": {"a": 3.853, "c": 16.889}, "sites": [["La", "3a", 0, 0, 0], ["Cu", "3b", 0, 0, 0.5], ["O", "6c", 0, 0, 0.3937]], "relaxed_in": "r²SCAN", "starting_structure": "a measured one from the Crystallography Open Database"}, "ground_state": {"method": "r²SCAN", "program": "dft", "energy_above_hull_meV_per_atom": 19, "magnetic_order": "none"}, "notes_on_the_results": {"notes": ["Relaxing moves the nearest atoms: 2 O by 0.19 Å outwards on average.", "The crystal's gap in r²SCAN is 2.74 eV, and the vacancy leaves 1.0 holes in the valence band or near it.", "A learned potential (PET-OMat) gave DFT its first guess, and found no other low minimum by pushing the atoms around this vacancy.", "The crystal lies above a mixture that has elemental Cu, so Cu's chemical potential in it may be above the element's, which would raise the energy by as much."]}, "run_times": {"this_property": ["The learned potential PET-OMat, relaxations of a supercell with a vacancy (63 atoms, 1 defect position): 89 s on 16 vCPUs (AMD EPYC).", "r²SCAN relaxation in a fixed cell, 3 runs (2×2×2 k-mesh): from 26 s (63 atoms, 5 steps) to 34 s (64 atoms, 4 steps) on 16 vCPUs (AMD EPYC), summing to 90 s.", "r²SCAN single point, 4 runs (63 atoms, spin-polarised): from 33 s (2×2×2 k-mesh) to 42 s (3×3×3 k-mesh) on 16 vCPUs (AMD EPYC), summing to 2.5 min.", "r²SCAN single point, 2 runs (4 atoms): 4 s (128 k-points) and 5 s (432 k-points) on 4 vCPUs (AMD EPYC).", "Together these used 88 vCPU-minutes.", "Its runs, timed or not, include those on the perfect crystal, but not any shared ones behind its element's energy."]}}